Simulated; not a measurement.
{"formula": "Co2Ge", "space_group": "P4/nmm", "property": "relaxed structure and formation energy", "method": {"name": "r²SCAN", "program": "dft", "known_error": "On magnetic metals in our tests, it missed measured formation enthalpies by 0.08 eV per atom and volumes by 2% on average. Its competing phases and elements may have used any of our builds. Put on one zero, their energies agreed within 0.13 meV per atom in nine of ten, but about one magnetic run in fifty ended in another state."}, "notes": ["A learned potential took the relaxation's first steps, and DFT finished it. No distortion of lower symmetry was looked for, except any that an order of spins or orbitals brings, so the crystal may be unstable against one.", "The hull is built from a list of measured and predicted phases of these elements, in the same method. Most of those were relaxed by a learned potential and then loosely by DFT, which in a few left the potential's cell as it was.", "In our tests the cohesive energies of 22 transition metals missed by 0.4 eV per atom on average, and a compound carries its elements' errors in proportion.", "The states at the Fermi level are averaged over about 0.1 eV.", "A label such as Co1 counts that element's sites, in the structure's order.", "The formation energy is relative to ferromagnetic fcc Co (lower in r²SCAN than its usual form) and diamond Ge.", "r²SCAN puts the magnetic metals Cr, Fe and Co too low in energy beside many of their compounds, so one that has been made can seem unstable, most of all where that element is among its competing phases. In our tests, the formation energies of CoSb, Co₂P, Zr₂Co, HfCo₂, FeGe, FeSi and Cr₃Si lay about 0.1 to 0.2 eV per atom above measured ones, but those of Pt's alloys with Cr or Fe (CrPt₃, FePt, FePt₃ and Fe₃Pt) lay about as far below.", "r²SCAN can give a metal moments that are too large, or that the real one lacks, and can choose the wrong order."], "values": {"formation_energy_eV_per_atom": 0.075, "energy_above_hull_meV_per_atom": 145, "cohesive_energy_eV_per_atom": 4.37, "band_gap_eV": 0.0, "states_at_fermi_level_per_eV_per_atom": 0.7, "unenhanced_sommerfeld_coefficient_mJ_per_K2_per_mol_of_atoms": 1.66, "density_g_per_cm3": 8.61, "volume_Å3_per_atom": 12.25, "magnetic_order": "ferromagnetic", "kind_of_order_is_decided_in_this_method": true, "net_moment_μB_per_formula_unit": 2.46, "dimensions_of_bonding": 3, "is_polar": false, "nearest_neighbours_Å": {"Co–Ge": 2.35}, "neighbours": {"Co1": "4 Ge at 2.42 Å and 8 Co (4 at 2.50 and 4 at 2.59 Å) [cuboctahedron]", "Co2": "5 Ge (1 at 2.35 and 4 at 2.51 Å) and 4 Co at 2.59 Å", "Ge": "9 Co (1 at 2.35, 4 at 2.42 and 4 at 2.51 Å)"}, "shortest_distances_of_other_pairs_Å": {"Ge–Ge": 3.53}, "lowest_mixture_of_other_formulas": [{"formula": "CoGe", "space_group": "Pnma", "share_of_atoms": 0.667, "formation_energy_eV_per_atom": -0.104, "structure_is_by_analogy": true}, {"formula": "Co", "share_of_atoms": 0.333}], "energy_above_that_mixture_meV_per_atom": 145}, "measured": ["Measured on Co2Ge (hexagonal, P63/mmc): band gap 0 eV (metallic, no gap).", "Measured on Co2Ge (hexagonal, P63/mmc): density 8.91 g/cm³ (theoretical).", "Measured on Co2Ge (hexagonal, P63/mmc): density 8.91 g/cm³."], "structure": {"origin_choice": 2, "cell": {"a": 3.532, "c": 5.891}, "sites": [["Co", "2a", 0.75, 0.25, 0], ["Co", "2c", 0.25, 0.25, 0.3208], ["Ge", "2c", 0.25, 0.25, 0.7197]], "relaxed_in": "r²SCAN", "before_relaxation": {"source": "a calculated one from the Alexandria database", "space_group": "P4/nmm", "origin_choice": 2, "cell": {"a": 3.549, "c": 5.899}, "sites": [["Co", "2a", 0.75, 0.25, 0], ["Co", "2c", 0.25, 0.25, 0.3247], ["Ge", "2c", 0.25, 0.25, 0.7238]]}}, "notes_on_the_results": {"notes": ["Another structure of this formula, one from the Materials Project in space group Pnma, lies 63 meV per atom below the crystal. That structure has a formation energy of 0.012 eV per atom and 11.3 Å³ per atom, and is listed with 12 atoms in its primitive cell. On its own mesh of k-points, that structure's gap is zero in r²SCAN. The Materials Project or the COD lists a sample in that space group."]}, "run_times": {"relaxation_and_ground_state": ["The learned potential PET-OMat, first guess at the structure, which DFT may not use (6 atoms): 10 s on 4 vCPUs (AMD EPYC).", "r²SCAN single point, 11 runs: from 6 s (6 atoms, 576 k-points, light settings) to 36 s (12 atoms, 288 k-points, spin-polarised, light settings) on 4 vCPUs (AMD EPYC), summing to 3.8 min.", "r²SCAN single point, 9 runs (spin-polarised): from 11 s (12 atoms, 288 k-points, light settings) to 91 s (24 atoms, 300 k-points) on 16 vCPUs (AMD EPYC), summing to 3.5 min.", "r²SCAN relaxation, 7 runs (spin-polarised): from 10 s (6 atoms, 512 k-points, 6 steps) to 86 s (24 atoms, 128 k-points, 8 steps) on 16 vCPUs (AMD EPYC), summing to 3.2 min.", "r²SCAN single point (6 atoms, 576 k-points, spin-polarised, light settings): 53 s on 4 vCPUs (AMD EPYC).", "r²SCAN single point with band energies (6 atoms, 1,200 k-points, bands at 270 k-points, spin-polarised): 13 s on 16 vCPUs (AMD EPYC).", "Together these used 2.2 vCPU-hours."]}}